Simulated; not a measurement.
{"formula": "MnSbO2At", "space_group": "P2_1/m", "property": "refractive index and optical absorption", "method": {"name": "r²SCAN+rVV10 by independent particles, moved to HSE06's gap, without excitons, local fields, phonons or spin–orbit coupling", "program": "dft", "known_error": "We have no test on magnets, and in our tests on 54 other crystals with direct gaps over 1.2 eV, it missed the refractive index measured below the gap by 3% on average."}, "notes": ["The onsets share the error of HSE06's gap. In our tests on 44 magnetic insulators of 3d metals, HSE06 missed the measured gap, mostly an edge of absorption, by 0.7 eV on average, and was usually too wide.", "The remaining notes are on the crystal's structure and ground state.", "Nearly all the compounds of At from which the hull is built are copies of like elements' compounds, so a missing competing phase is likelier than usual.", "Spin–orbit coupling, left out unless a result names it, is strong in At. In our r²SCAN tests it raised four astatides' formation energies by 0.2 eV per At atom, lowered KAtF₄'s by as much, and narrowed the astatides' gaps by up to 0.9 eV.", "Without a U, the gap in r²SCAN+rVV10 of a compound with moments on an open d shell can be several times too narrow.", "With spin–orbit coupling a gap in r²SCAN+rVV10 is usually too narrow, so it needn't be nearer the real one than the gap without.", "r²SCAN+rVV10 can choose the wrong magnetic order, or give one to a crystal that really has none."], "caution": "Some of these results are doubtful; see the notes after them.", "values": {"refractive_index_at_long_wavelengths": 2.42, "electronic_permittivity": 5.85, "refractive_index_at_589_nm": 2.62, "refractive_index_at_589_nm_by_polarisation": {"along b": 2.49, "at 20° from a": 2.61, "at 18° from c": 2.76}, "birefringence_at_long_wavelengths": 0.213, "birefringence_at_589_nm": 0.27, "abbe_number": null, "onset_of_direct_absorption_at_1_per_μm_eV": 2.67, "onset_above_band_gap_eV": 0.56, "onset_of_direct_absorption_at_10_per_μm_eV": 3.06, "direct_absorption_at_589_nm_per_μm": 0, "efficiency_of_an_ideal_solar_cell_0.5_μm_thick_by_direct_absorption_percent": 8.8}, "structure": {"cell": {"a": 7.191, "b": 4.099, "c": 7.353, "beta": 92.3}, "sites": [["Mn", "2e", 0.132, 0.25, 0.0885], ["Sb", "2e", 0.6183, 0.25, 0.1595], ["O", "2e", 0.4021, 0.25, 0.9558], ["O", "2e", 0.8502, 0.25, 0.0096], ["At", "2e", 0.236, 0.25, 0.4513]], "relaxed_in": "r²SCAN+rVV10", "starting_structure": "a guess, made by putting other elements into another crystal's structure, with its cell estimated from like compounds, by learned potentials and a fit to DFT's volumes"}, "ground_state": {"method": "r²SCAN+rVV10", "program": "dft", "energy_above_hull_meV_per_atom": 97, "magnetic_order": "antiferromagnetic"}, "notes_on_the_results": {"notes": ["Every transition is moved up by 0.50 eV, which makes the least direct gap 2.37 eV, as in HSE06. The band gap in HSE06 is 2.12 eV, and without phonons nothing is absorbed between the two.", "The transition across r²SCAN+rVV10's least direct gap is forbidden or nearly so: its Kane energy 2|p|²/m is under 0.01 eV. The first transition at that point whose mean Kane energy is 1 eV or more lies 1.03 eV higher.", "Direct absorption that is under 1 per μm, but can still matter in a thick piece, begins at the least direct gap of 2.37 eV.", "Some polarisation reaches 1 per μm at 2.43 eV, and at 2.90 eV all of them do, a spread of 0.47 eV. The first polarisation lies at 3° from b and the last at 24° from c, 86° apart.", "Up to 9 eV, the mean ε₂, smoothed by 0.1 eV, has peaks of 6.7 at 3.9 eV and 5.5 at 7.9 eV.", "The mean index rises by 0.2109 from 656 to 486 nm, for an Abbe number of 7.7, which doesn't count, since the crystal absorbs at or near those wavelengths.", "Sunlight (AM1.5G) offers 12.2 mA/cm² above the band gap of 2.12 eV, of which a film 500 nm thick on a mirror, with no reflection at its front, absorbs 5.3 by direct transitions. With only the radiative loss of a perfect absorber with that gap, a film's efficiency would be 8.8%.", "In a magnet one shift for all transitions is crude, and those within an ion's own shell, which colour many such crystals, are missing. Its magnetic order, with its orbitals, has less symmetry than the given structure, and so adds to any difference between polarisations. Domains, or warmth, would average that part out. Local fields would lower the index and the absorption most for light polarised perpendicular to its layers. In our tests on four layered semiconductors, that index less the one within the layers was 0.2 to 0.6 too high, so a large birefringence may be half the real one, and a small one many times too small or of the wrong sign. If p, d or f levels of Sb and At form a band edge, spin–orbit coupling mixes them, which can brighten a weak or forbidden transition, though not one that parity forbids, and can shrink the spread between polarisations.", "Spin–orbit coupling, which is left out, narrows the band gap by an estimated 0.64 eV, and may move the onsets by as much. The absorption at 589 nm could then be much stronger. A solar cell's efficiency could be far from this one.", "The remaining notes are on the crystal's structure and ground state.", "In its magnetic order, a distortion strains the crystal by up to 0.4% and shifts atoms by up to 0.03 Å, which is averaged out in the structure that is given.", "The ground state's band edges weren't searched for again with spin–orbit coupling, so its gap with that may be too wide."]}, "run_times": {"this_property": ["HSE06 single point with band energies (20 atoms, 3×3×3 k-mesh, bands at 6 k-points, spin-polarised): 80 s on 32 vCPUs (Intel Xeon).", "PBEsol+U single point (20 atoms, 8 k-points, spin-polarised): 26 s on 4 vCPUs (Intel Xeon).", "HSE06 single point (20 atoms, 3×3×3 k-mesh, spin-polarised): 51 s on 32 vCPUs (Intel Xeon).", "r²SCAN+rVV10 single point with independent-particle optics, 2 runs (20 atoms, 120 k-points, spin-polarised): 45 s (1 k-point for the optics, 53 empty bands) and 66 min (102 empty bands, k·p interpolation between the k-points) on 16 vCPUs.", "Together these used 19 vCPU-hours."]}}